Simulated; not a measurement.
{"material": "amorphous Hf₀.₇Y₀.₃O₁.₁₃N₀.₄₈ on monolayer WSe₂", "family": "amorphous insulators on monolayer channels", "design": {"channel": "WSe2", "host": "Hf", "guest": "Y", "share": 0.3, "nitrogen": 0.3}, "what": "one periodic stack of amorphous Hf₀.₇Y₀.₃O₁.₁₃N₀.₄₈ and monolayer WSe₂, with two interfaces", "formula": "Hf33W12Y14H8N24O55Se24", "method": "A stack is periodic, with one perfect trigonal prismatic sheet of 12 formula units between the two faces of a film of the insulator. The film was melted and quenched alone by the learned potential PET-MAD, with every mass set to 25 u, and four hydrogens on each face, which extra anions balance (two H₂O in an oxide). Restraints kept it within 21 Å, the anions apart, and each hydrogen on an anion near its face. That potential, with D3's dispersion, laid the sheet on the film and set the stack's height. Then r²SCAN+rVV10 relaxed its atoms for up to about eight steps at Γ, and r²SCAN at one other k-point lined up the sheet and the film's middle by the potentials at their atoms. The insulator's edges are medians over 6 cells of the glass alone, which PET-MAD quenched and r²SCAN relaxed. They are from PBE0 with 1/ε∞ of exact exchange, in one snapshot of PET-MAD's zero-point and 300 K vibrations. The sheet is cut from the 2H crystal, as r²SCAN+rVV10 relaxes that. Its edges are the free sheet's in HSE06, each moved as spin–orbit coupling moves r²SCAN's. The code is our DFT code, but for the crystal, the spin–orbit shifts and the glass's ε∞, which are VASP's.", "check_against_measurements": {"summary": "This method failed its check, against 20 barriers for holes by photoemission on MoS₂ and WS₂ of one or more layers. A change of insulator was 1.31 eV off (root mean square), where 0.5 was allowed and predicting no change gives 1.28. The values were 1.0 eV off, and the worst, one each of TiO₂ and ZnO, 2.5 eV. Three changes of channel on silica were 0.95 eV off, against 0.57. Six conduction edges by internal photoemission were from 0.4 eV too low to 1.4 eV too high. These figures are from before hydrogen was tethered to the anions in the melt. The channel's gap, which the barrier for electrons subtracts, is unchecked, as are the density, the permittivity and the bonds.", "properties": {}}, "caveats": ["The barriers rest on the dipoles of the film's faces, which the potential and the assumed amount of hydrogen set, and the standard errors leave that out. The potential feels no long-range field, and nothing keeps a film unpolarised. So a stack's barriers are for the film's middle, between faces whose own can differ by 2 eV. An insulator that is grown on a sheet may meet it quite differently, and its screening of the sheet's gap isn't included.", "A stack has a gap if r²SCAN gives it over 0.3 eV at its one k-point. The others are averaged in, and the mean is unsound if they are the majority.", "By our own rule, a cell is partly crystallised if its cations' strongest Bragg peak is over half a perfect crystal's. Glassy ones have 0.15 to 0.4 of it, and some lie between.", "The hybrid's gaps of these glasses can miss those of real films by about 2 eV either way. Silica's is 9.9 eV against a measured 8.9 (Afanas'ev and Stesmans, 2000).", "The quick quench leaves defects in some films, such as molecules of water, or silicon with under four anions."], "this_stack": {"electron_barrier_ev": 1.543, "hole_barrier_ev": 0.921, "r2scan_gap_at_one_k_point_ev": 1.937}, "mean_of_all_stacks": {"electron_barrier_ev": 1.476, "hole_barrier_ev": 0.987, "percent_with_a_gap": 100.0}, "partly_crystallised": false, "strongest_bragg_peak_of_the_cations": 0.252, "closest_pair_across_without_hydrogen": {"atoms": "Se–O", "angstrom": 3.24}, "hydrogens_on_no_anion": 0, "oxygens_with_two_or_more_hydrogens": 0, "quench_ps": 14.7, "structure_from_learned_potential": {"lattice_angstrom": [[11.424, 0.0, 0.0], [-5.712, 9.894, 0.0], [0.0, 0.0, 25.974]], "sites_fractional": [["W", 0.1796, 0.6623, 0.054], ["Se", 0.8447, 0.329, 0.9895], ["Se", 0.8446, 0.3285, 0.118], ["W", 0.3448, 0.9952, 0.0536], ["Se", 0.0124, 0.6614, 0.9905], ["Se", 0.0125, 0.6612, 0.1174], ["W", 0.1781, 0.1622, 0.0532], ["Se", 0.8434, 0.8292, 0.9921], ["Se", 0.8449, 0.8299, 0.1175], ["W", 0.3449, 0.4954, 0.0539], ["Se", 0.0113, 0.1631, 0.9891], ["Se", 0.0124, 0.1632, 0.1178], ["W", 0.5112, 0.8287, 0.0541], ["Se", 0.1787, 0.4957, 0.9898], ["Se", 0.178, 0.4949, 0.118], ["W", 0.5116, 0.3288, 0.0537], ["Se", 0.1777, 0.9943, 0.9893], ["Se", 0.1783, 0.9961, 0.1177], ["W", 0.6763, 0.6605, 0.0547], ["Se", 0.3455, 0.3293, 0.9894], ["Se", 0.3444, 0.3282, 0.1176], ["W", 0.8448, 0.9983, 0.0539], ["Se", 0.5118, 0.6621, 0.9901], ["Se", 0.5107, 0.6618, 0.1185], ["W", 0.678, 0.1623, 0.0537], ["Se", 0.3453, 0.8287, 0.9897], ["Se", 0.3449, 0.8293, 0.1183], ["W", 0.8446, 0.4946, 0.054], ["Se", 0.5115, 0.1622, 0.9895], ["Se", 0.5112, 0.1623, 0.1178], ["W", 0.0129, 0.8289, 0.0541], ["Se", 0.6786, 0.4961, 0.99], ["Se", 0.6781, 0.4945, 0.1182], ["W", 0.0112, 0.3289, 0.0537], ["Se", 0.6775, 0.9954, 0.9897], ["Se", 0.6778, 0.9961, 0.1179], ["Hf", 0.9332, 0.5153, 0.3976], ["O", 0.2373, 0.9905, 0.8079], ["O", 0.4229, 0.742, 0.7274], ["Hf", 0.6536, 0.4039, 0.7417], ["O", 0.5172, 0.97, 0.8014], ["Hf", 0.4206, 0.0554, 0.5514], ["O", 0.5659, 0.5288, 0.5182], ["O", 0.2536, 0.6377, 0.8053], ["N", 0.7036, 0.1818, 0.7162], ["O", 0.1618, 0.2877, 0.6095], ["Hf", 0.902, 0.9748, 0.7326], ["O", 0.0495, 0.8999, 0.3103], ["Y", 0.1614, 0.8625, 0.4388], ["Hf", 0.2361, 0.3638, 0.3356], ["Hf", 0.4289, 0.1445, 0.4335], ["Y", 0.668, 0.9976, 0.6559], ["O", 0.3624, 0.3321, 0.8139], ["N", 0.2829, 0.0701, 0.5026], ["N", 0.6697, 0.3675, 0.6645], ["O", 0.6592, 0.8392, 0.4773], ["O", 0.7466, 0.1518, 0.3039], ["O", 0.5065, 0.8425, 0.3318], ["O", 0.4606, 0.2605, 0.729], ["N", 0.8398, 0.1954, 0.5147], ["N", 0.2915, 0.8799, 0.5992], ["O", 0.2734, 0.0576, 0.6957], ["O", 0.6896, 0.8527, 0.7103], ["N", 0.8717, 0.6672, 0.2275], ["Hf", 0.7129, 0.6644, 0.8137], ["N", 0.4107, 0.1993, 0.6017], ["O", 0.1136, 0.4508, 0.3196], ["O", 0.4105, 0.9958, 0.2842], ["Hf", 0.2284, 0.1647, 0.5643], ["O", 0.9019, 0.7317, 0.8874], ["O", 0.0845, 0.0041, 0.6032], ["Hf", 0.4972, 0.8561, 0.4476], ["N", 0.8999, 0.8229, 0.7869], ["Y", 0.5981, 0.7393, 0.5585], ["Y", 0.9422, 0.1466, 0.5796], ["Y", 0.1247, 0.2953, 0.6951], ["N", 0.7893, 0.02, 0.7911], ["Y", 0.5339, 0.6369, 0.6887], ["O", 0.1174, 0.6765, 0.3902], ["N", 0.5125, 0.1865, 0.3601], ["Hf", 0.4221, 0.5183, 0.4598], ["O", 0.1069, 0.7013, 0.5036], ["O", 0.9132, 0.1002, 0.6726], ["O", 0.6974, 0.5045, 0.8527], ["O", 0.3745, 0.5653, 0.3078], ["O", 0.4411, 0.8975, 0.515], ["N", 0.6715, 0.5853, 0.7428], ["Hf", 0.5912, 0.8525, 0.7785], ["Hf", 0.8308, 0.1481, 0.4421], ["O", 0.7789, 0.9327, 0.5912], ["O", 0.9564, 0.0807, 0.4277], ["Hf", 0.5839, 0.7152, 0.3515], ["N", 0.2098, 0.0665, 0.3946], ["O", 0.3302, 0.4627, 0.7255], ["O", 0.1518, 0.3853, 0.8219], ["Y", 0.1743, 0.1957, 0.4529], ["O", 0.9639, 0.8332, 0.4204], ["O", 0.1515, 0.7169, 0.2783], ["N", 0.1568, 0.7609, 0.7018], ["O", 0.6287, 0.2821, 0.8084], ["Hf", 0.845, 0.3492, 0.6815], ["Hf", 0.9783, 0.7017, 0.293], ["N", 0.3759, 0.6286, 0.5156], ["Hf", 0.5721, 0.0489, 0.3377], ["Hf", 0.706, 0.1517, 0.7924], ["Y", 0.3038, 0.1005, 0.3176], ["O", 0.062, 0.1236, 0.5223], ["N", 0.6128, 0.5964, 0.4137], ["O", 0.6438, 0.0263, 0.4115], ["Y", 0.9987, 0.1746, 0.8322], ["Y", 0.59, 0.4429, 0.6026], ["O", 0.8352, 0.756, 0.5223], ["Y", 0.2887, 0.831, 0.7764], ["Hf", 0.2867, 0.4771, 0.5759], ["O", 0.8703, 0.2879, 0.6135], ["N", 0.0939, 0.1376, 0.7561], ["O", 0.2953, 0.3526, 0.5162], ["N", 0.7585, 0.4541, 0.5495], ["O", 0.4579, 0.3371, 0.4382], ["N", 0.9567, 0.8501, 0.6852], ["N", 0.8408, 0.532, 0.337], ["Y", 0.2662, 0.6812, 0.3322], ["N", 0.0521, 0.1821, 0.3298], ["N", 0.5784, 0.2171, 0.4944], ["O", 0.0204, 0.3943, 0.7193], ["O", 0.8701, 0.5, 0.7399], ["O", 0.063, 0.7158, 0.8032], ["Hf", 0.0411, 0.8817, 0.842], ["Hf", 0.9182, 0.6396, 0.5331], ["O", 0.5947, 0.1097, 0.5993], ["Y", 0.6007, 0.436, 0.3454], ["Hf", 0.7742, 0.7659, 0.4453], ["O", 0.3735, 0.3158, 0.3118], ["O", 0.4409, 0.5131, 0.6172], ["O", 0.5083, 0.7892, 0.6255], ["Hf", 0.1559, 0.901, 0.65], ["O", 0.984, 0.7295, 0.5997], ["O", 0.6956, 0.6685, 0.6212], ["O", 0.2632, 0.3968, 0.4102], ["Hf", 0.6393, 0.4247, 0.4805], ["Hf", 0.9943, 0.987, 0.3651], ["O", 0.0435, 0.0366, 0.872], ["N", 0.543, 0.6795, 0.8179], ["O", 0.8332, 0.5516, 0.4543], ["Hf", 0.9615, 0.7091, 0.7362], ["Hf", 0.2682, 0.7278, 0.5462], ["O", 0.7756, 0.8563, 0.372], ["Hf", 0.735, 0.2603, 0.5534], ["Hf", 0.9378, 0.2742, 0.3267], ["Hf", 0.8805, 0.8318, 0.6132], ["N", 0.223, 0.6006, 0.6072], ["Hf", 0.2768, 0.1518, 0.7662], ["Hf", 0.3299, 0.7664, 0.6599], ["O", 0.3779, 0.9318, 0.4171], ["O", 0.8776, 0.2875, 0.8277], ["O", 0.4591, 0.9681, 0.6853], ["Hf", 0.3382, 0.5201, 0.7974], ["Hf", 0.4895, 0.1568, 0.669], ["O", 0.427, 0.6773, 0.41], ["O", 0.6124, 0.6036, 0.303], ["N", 0.9036, 0.3193, 0.3987], ["Y", 0.0331, 0.4867, 0.7965], ["H", 0.3752, 0.9224, 0.2599], ["H", 0.9112, 0.7209, 0.1948], ["H", 0.4421, 0.5609, 0.2857], ["H", 0.773, 0.6411, 0.2299], ["H", 0.4148, 0.3344, 0.8433], ["H", 0.8821, 0.7605, 0.9198], ["H", 0.6565, 0.3478, 0.8368], ["H", 0.7686, 0.5447, 0.8784]]}, "structure_after_r2scan": {"lattice_angstrom": [[11.424, 0.0, 0.0], [-5.712, 9.894, 0.0], [0.0, 0.0, 25.974]], "sites_fractional": [["W", 0.1938, 0.6963, 0.0552], ["Se", 0.8596, 0.3633, 0.9911], ["Se", 0.8598, 0.3631, 0.1198], ["W", 0.3597, 0.0295, 0.0552], ["Se", 0.027, 0.6961, 0.9911], ["Se", 0.0278, 0.6961, 0.1196], ["W", 0.1926, 0.1959, 0.0549], ["Se", 0.8593, 0.8639, 0.9924], ["Se", 0.8598, 0.8635, 0.1197], ["W", 0.3597, 0.5295, 0.0552], ["Se", 0.026, 0.1969, 0.9907], ["Se", 0.0269, 0.197, 0.1196], ["W", 0.5268, 0.863, 0.0553], ["Se", 0.1932, 0.5295, 0.9908], ["Se", 0.1934, 0.5297, 0.1197], ["W", 0.5262, 0.3626, 0.0552], ["Se", 0.1929, 0.0289, 0.9907], ["Se", 0.1933, 0.0298, 0.1196], ["W", 0.6922, 0.6955, 0.0559], ["Se", 0.3596, 0.3628, 0.9907], ["Se", 0.3593, 0.3625, 0.1194], ["W", 0.8596, 0.0311, 0.0555], ["Se", 0.5268, 0.6962, 0.991], ["Se", 0.5257, 0.6959, 0.1199], ["W", 0.6929, 0.1963, 0.0554], ["Se", 0.3603, 0.863, 0.9909], ["Se", 0.36, 0.863, 0.1196], ["W", 0.86, 0.5299, 0.0556], ["Se", 0.5263, 0.1962, 0.9908], ["Se", 0.5261, 0.1961, 0.1196], ["W", 0.0272, 0.8628, 0.0555], ["Se", 0.6931, 0.5297, 0.9914], ["Se", 0.6925, 0.5286, 0.12], ["W", 0.0266, 0.3633, 0.0553], ["Se", 0.693, 0.03, 0.9909], ["Se", 0.6928, 0.0299, 0.1199], ["Hf", 0.9349, 0.4925, 0.3978], ["O", 0.2307, 0.99, 0.8117], ["O", 0.4164, 0.7197, 0.73], ["Hf", 0.65, 0.3984, 0.7425], ["O", 0.5159, 0.9677, 0.8006], ["Hf", 0.416, 0.0484, 0.5516], ["O", 0.5582, 0.5111, 0.5179], ["O", 0.2478, 0.6441, 0.8062], ["N", 0.6955, 0.1762, 0.7155], ["O", 0.1623, 0.2837, 0.6086], ["Hf", 0.8999, 0.9737, 0.7316], ["O", 0.0642, 0.8888, 0.3124], ["Y", 0.1583, 0.8493, 0.4361], ["Hf", 0.2353, 0.3483, 0.3347], ["Hf", 0.4248, 0.1344, 0.4311], ["Y", 0.6644, 0.9906, 0.654], ["O", 0.3585, 0.3333, 0.8134], ["N", 0.2788, 0.0645, 0.5023], ["N", 0.6641, 0.3628, 0.6651], ["O", 0.6614, 0.8484, 0.4778], ["O", 0.7426, 0.1318, 0.3028], ["O", 0.5024, 0.8237, 0.3271], ["O", 0.4566, 0.2555, 0.7289], ["N", 0.8333, 0.1821, 0.5143], ["N", 0.2907, 0.8703, 0.601], ["O", 0.2749, 0.0383, 0.7018], ["O", 0.6867, 0.8497, 0.7099], ["N", 0.8711, 0.6658, 0.2364], ["Hf", 0.7064, 0.6614, 0.8188], ["N", 0.402, 0.187, 0.6041], ["O", 0.1079, 0.4333, 0.3216], ["O", 0.4023, 0.9744, 0.2827], ["Hf", 0.2246, 0.1563, 0.564], ["O", 0.8666, 0.7295, 0.8834], ["O", 0.0832, 0.9973, 0.6042], ["Hf", 0.4868, 0.8398, 0.4488], ["N", 0.8901, 0.8225, 0.7869], ["Y", 0.5975, 0.73, 0.5588], ["Y", 0.9397, 0.14, 0.5805], ["Y", 0.1278, 0.2967, 0.6947], ["N", 0.788, 0.0202, 0.79], ["Y", 0.5413, 0.6331, 0.6864], ["O", 0.1086, 0.6651, 0.3838], ["N", 0.507, 0.1674, 0.3577], ["Hf", 0.4222, 0.5118, 0.4584], ["O", 0.1059, 0.6916, 0.5021], ["O", 0.9109, 0.0962, 0.6717], ["O", 0.6588, 0.4867, 0.8572], ["O", 0.3659, 0.544, 0.3044], ["O", 0.4323, 0.8917, 0.5144], ["N", 0.6877, 0.5883, 0.7458], ["Hf", 0.5895, 0.8511, 0.7771], ["Hf", 0.8173, 0.1192, 0.4433], ["O", 0.7774, 0.9239, 0.5909], ["O", 0.9377, 0.0408, 0.4304], ["Hf", 0.5851, 0.7039, 0.3508], ["N", 0.2135, 0.0583, 0.3954], ["O", 0.3362, 0.4602, 0.7204], ["O", 0.1514, 0.3869, 0.8094], ["Y", 0.1623, 0.1805, 0.4521], ["O", 0.9603, 0.8156, 0.4167], ["O", 0.1531, 0.6997, 0.2751], ["N", 0.1526, 0.7467, 0.701], ["O", 0.622, 0.2752, 0.8088], ["Hf", 0.839, 0.3429, 0.6801], ["Hf", 0.9864, 0.6849, 0.2988], ["N", 0.3792, 0.6272, 0.5131], ["Hf", 0.5664, 0.0286, 0.3356], ["Hf", 0.7039, 0.149, 0.792], ["Y", 0.3002, 0.0825, 0.3155], ["O", 0.0568, 0.1164, 0.5228], ["N", 0.6188, 0.6056, 0.4168], ["O", 0.6321, 0.0079, 0.4097], ["Y", 0.9994, 0.1792, 0.8296], ["Y", 0.5846, 0.4301, 0.6011], ["O", 0.8294, 0.7436, 0.5188], ["Y", 0.2822, 0.8366, 0.775], ["Hf", 0.2858, 0.4691, 0.5733], ["O", 0.8615, 0.2752, 0.6131], ["N", 0.0932, 0.1334, 0.755], ["O", 0.2919, 0.3447, 0.5131], ["N", 0.7589, 0.4463, 0.5496], ["O", 0.4802, 0.336, 0.4291], ["N", 0.9525, 0.8427, 0.6853], ["N", 0.8385, 0.5054, 0.3384], ["Y", 0.2683, 0.6658, 0.3307], ["N", 0.0493, 0.1658, 0.332], ["N", 0.572, 0.2083, 0.4954], ["O", 0.0174, 0.3922, 0.7153], ["O", 0.8638, 0.4899, 0.7399], ["O", 0.0504, 0.7157, 0.8024], ["Hf", 0.0304, 0.8806, 0.8417], ["Hf", 0.9166, 0.6313, 0.5313], ["O", 0.5887, 0.1015, 0.5998], ["Y", 0.5956, 0.4134, 0.3464], ["Hf", 0.7813, 0.7811, 0.4445], ["O", 0.3682, 0.2975, 0.3099], ["O", 0.443, 0.5114, 0.6135], ["O", 0.5084, 0.7792, 0.6266], ["Hf", 0.1541, 0.8902, 0.6521], ["O", 0.9848, 0.7248, 0.5974], ["O", 0.6966, 0.6598, 0.6204], ["O", 0.268, 0.3825, 0.4088], ["Hf", 0.642, 0.4182, 0.4802], ["Hf", 0.9929, 0.9719, 0.3623], ["O", 0.0316, 0.0346, 0.872], ["N", 0.5409, 0.6797, 0.8176], ["O", 0.8364, 0.5281, 0.454], ["Hf", 0.936, 0.6991, 0.7381], ["Hf", 0.2651, 0.7213, 0.5464], ["O", 0.7771, 0.8491, 0.3653], ["Hf", 0.7296, 0.2495, 0.5524], ["Hf", 0.9324, 0.2552, 0.3273], ["Hf", 0.8819, 0.8255, 0.6125], ["N", 0.2224, 0.591, 0.6056], ["Hf", 0.2761, 0.1502, 0.7681], ["Hf", 0.3237, 0.7515, 0.6612], ["O", 0.3712, 0.9144, 0.4151], ["O", 0.8778, 0.2887, 0.8259], ["O", 0.4581, 0.952, 0.6876], ["Hf", 0.3384, 0.5341, 0.7903], ["Hf", 0.4847, 0.1445, 0.6712], ["O", 0.4214, 0.6658, 0.4075], ["O", 0.6043, 0.5819, 0.3046], ["N", 0.9006, 0.2913, 0.4001], ["Y", 0.0311, 0.4883, 0.7922], ["H", 0.3541, 0.8932, 0.2622], ["H", 0.9024, 0.7215, 0.2039], ["H", 0.4429, 0.543, 0.2875], ["H", 0.7706, 0.63, 0.2413], ["H", 0.4302, 0.3517, 0.8375], ["H", 0.8454, 0.7564, 0.9158], ["H", 0.6358, 0.336, 0.8379], ["H", 0.7285, 0.5123, 0.883]]}, "definitions": "The barrier for holes is the channel's valence edge less the insulator's, and that for electrons is the insulator's conduction edge less the channel's. By our own rule, the glass's valence edge passes over one filled level for every 20 anions, which in oxides usually puts it 0.2 to 0.7 eV under the highest, and with nitrogen can put it further. Its conduction edge passes over up to as many empty levels that are spread over fewer than ten atoms.", "run_times": ["r²SCAN and HSE06 on the channel in our DFT code, 2 runs (3 to 12 atoms): 24 to 45 s each on 16 vCPUs (AMD EPYC, Intel Xeon).", "melt, quench and vibrations of the glass with PET-MAD, 6 runs (104 atoms): 1,529 to 2,790 s each on 4 vCPUs (AMD EPYC).", "r²SCAN relaxation of the glass in our DFT code, 6 runs (104 atoms): 143 to 904 s each on 16 vCPUs (AMD EPYC, Intel Xeon).", "levels of the glass in our DFT code, once with HSE06 and twice with dielectric-dependent PBE0, 6 runs (104 atoms): 432 to 828 s each on 16 vCPUs (AMD EPYC, Intel Xeon).", "melt and quench of the film with PET-MAD, 16 runs (134 atoms): 1,832 to 3,941 s each on 4 vCPUs (AMD EPYC).", "relaxation of the sheet on the film with PET-MAD and D3, 16 runs (170 atoms): 437 to 946 s each on 4 vCPUs (AMD EPYC).", "r²SCAN+rVV10 relaxation of the stack in our DFT code, 16 runs (170 atoms): 100 to 447 s each on 16 vCPUs (AMD EPYC, Intel Xeon)."]}